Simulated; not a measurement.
{"material": "amorphous La₀.₇Lu₀.₃O₁.₀₉N₀.₂₇ on GaN", "family": "amorphous insulators on GaN and silicon carbide", "design": {"channel": "GaN", "host": "La", "guest": "Lu", "share": 0.3, "nitrogen": 0.2}, "what": "one cell of amorphous La₀.₇Lu₀.₃O₁.₀₉N₀.₂₇", "formula": "La28Lu12N10O45", "method": "Quenched from the melt with the learned potential PET-MAD, which also gave the vibrations, and relaxed with its cell in r²SCAN (our DFT code). The gap with vibrations is from one snapshot, so its difference from the gap at rest is noisy. A gap is at Γ. It passes over one filled level for every 20 anions, and up to as many empty ones that are spread over fewer than ten atoms. The optical permittivity is from r²SCAN in VASP.", "check_against_measurements": {"summary": "Barriers for holes were compared with 18 photoemission values from three groups, mostly of simple oxides on GaN. A change of insulator within one group's values was 0.63 eV off, against 1.03 eV for predicting no change, but among the metal oxides alone it was hardly better than predicting no change. Barriers for electrons failed the same check (1.6 eV off, no better than no change), and oxynitrides, the interface's own dipole and the other properties are unchecked.", "properties": {"barrier for holes": {"bar": "missed, with an error in a change of 0.63 eV, where 0.5 was allowed and predicting no change gives 1.03", "least_change_taken_as_resolved": "0.65 eV"}}, "failed": {"barrier for electrons": "an error in a change of 1.63 eV, against a bar of 0.50 and 1.60 for predicting no change"}}, "known_limit": "Against 12 measured cases on GaN and SiC, ten of this method's conduction edges were within about 0.8 eV, as often high as low. MgO's was about 3 eV too low, and that of an oxide of Al and Ti 1.5 eV too high. So a change in the barrier for electrons between insulators was no better than predicting none.", "caveats": ["By our own rule, a cell is partly crystallised if its cations' strongest Bragg peak is over half a perfect crystal's. Glassy ones have 0.15 to 0.4 of it, and some lie between.", "The hybrid's gaps of these glasses can miss those of real films by about 2 eV either way. Silica's is 9.9 eV against a measured 8.9 (Afanas'ev and Stesmans, 2000), and MgO's barriers on GaN are 2.3 eV for holes and 0.1 for electrons, against a measured 1.2 and 2.8 (Supardan and colleagues, 2019)."], "quench_ps": 13.8, "partly_crystallised": false, "density_g_cm3": 6.881, "optical_permittivity_zz": 4.641, "gap_ev": {"r2scan": 2.495, "hse06": 3.276, "dielectric_dependent_pbe0": 3.747, "dielectric_dependent_pbe0_with_vibrations": 3.611}, "cations": {"La": {"anions_around": 5.821, "median_bond_angstrom": 2.468}, "Lu": {"anions_around": 5.583, "median_bond_angstrom": 2.217}}, "largest_force_left_ev_angstrom": 0.053, "structure_from_learned_potential": {"lattice_angstrom": [[11.842, 0.0, 0.0], [0.0, 11.842, 0.0], [0.0, 0.0, 11.842]], "sites_fractional": [["O", 0.3745, 0.9143, 0.7529], ["La", 0.7831, 0.633, 0.0096], ["Lu", 0.4894, 0.9243, 0.3828], ["Lu", 0.7446, 0.8839, 0.272], ["La", 0.5236, 0.363, 0.4416], ["Lu", 0.4027, 0.7925, 0.6223], ["N", 0.0698, 0.8008, 0.6939], ["O", 0.3561, 0.787, 0.2984], ["La", 0.3076, 0.9393, 0.1159], ["O", 0.3513, 0.3944, 0.0341], ["La", 0.9902, 0.4149, 0.7602], ["La", 0.73, 0.4529, 0.2611], ["La", 0.7901, 0.2393, 0.032], ["O", 0.9297, 0.2244, 0.2862], ["O", 0.9405, 0.5554, 0.8845], ["La", 0.8947, 0.7048, 0.7514], ["O", 0.6413, 0.0199, 0.3428], ["La", 0.5883, 0.5553, 0.6817], ["Lu", 0.6712, 0.6979, 0.4625], ["O", 0.8723, 0.2525, 0.8371], ["O", 0.9726, 0.5659, 0.6187], ["O", 0.6395, 0.5886, 0.1305], ["N", 0.9175, 0.3017, 0.5354], ["Lu", 0.3199, 0.4302, 0.2194], ["La", 0.9271, 0.8732, 0.5113], ["N", 0.1332, 0.0828, 0.7641], ["Lu", 0.4992, 0.6999, 0.1747], ["La", 0.4968, 0.7694, 0.8963], ["La", 0.7007, 0.2787, 0.7267], ["N", 0.4951, 0.3861, 0.6412], ["O", 0.2726, 0.7336, 0.5187], ["Lu", 0.1954, 0.9123, 0.783], ["O", 0.6355, 0.6139, 0.8815], ["La", 0.4164, 0.0848, 0.6251], ["La", 0.2302, 0.2327, 0.0188], ["O", 0.6738, 0.2781, 0.3569], ["La", 0.0505, 0.3538, 0.3737], ["O", 0.3661, 0.1033, 0.0031], ["N", 0.6708, 0.0852, 0.0675], ["La", 0.2915, 0.402, 0.5928], ["O", 0.1022, 0.0122, 0.4274], ["O", 0.8213, 0.7605, 0.3777], ["O", 0.4119, 0.0275, 0.2585], ["O", 0.3315, 0.9629, 0.4834], ["Lu", 0.7754, 0.9415, 0.0066], ["La", 0.8041, 0.1569, 0.4289], ["O", 0.8586, 0.0366, 0.6186], ["O", 0.138, 0.3968, 0.9103], ["N", 0.8293, 0.8062, 0.1224], ["O", 0.2724, 0.4886, 0.4115], ["O", 0.6295, 0.3352, 0.1362], ["La", 0.5447, 0.4469, 0.0068], ["O", 0.5865, 0.1112, 0.7203], ["La", 0.0634, 0.137, 0.5816], ["La", 0.9717, 0.6847, 0.2794], ["O", 0.5338, 0.9118, 0.5664], ["O", 0.8852, 0.8614, 0.8775], ["O", 0.4464, 0.5496, 0.2638], ["O", 0.0654, 0.7464, 0.436], ["N", 0.7594, 0.7615, 0.6151], ["O", 0.1169, 0.8683, 0.2131], ["O", 0.1887, 0.5203, 0.7069], ["O", 0.1939, 0.1153, 0.174], ["La", 0.2751, 0.5503, 0.8859], ["La", 0.0103, 0.0523, 0.2203], ["O", 0.1503, 0.373, 0.1889], ["La", 0.0249, 0.4586, 0.06], ["La", 0.5607, 0.1603, 0.2253], ["La", 0.6892, 0.9361, 0.6833], ["N", 0.1943, 0.2575, 0.5066], ["La", 0.286, 0.1448, 0.3602], ["O", 0.4134, 0.6226, 0.0091], ["O", 0.4623, 0.1726, 0.467], ["O", 0.4028, 0.658, 0.757], ["La", 0.5397, 0.0893, 0.9208], ["O", 0.8737, 0.9835, 0.3518], ["O", 0.8354, 0.4508, 0.0877], ["Lu", 0.2036, 0.8621, 0.3927], ["O", 0.2029, 0.8604, 0.9527], ["O", 0.7706, 0.4592, 0.698], ["N", 0.9265, 0.0564, 0.0265], ["Lu", 0.1247, 0.6621, 0.5948], ["O", 0.4986, 0.6688, 0.5283], ["N", 0.678, 0.5148, 0.4558], ["La", 0.9494, 0.0621, 0.8285], ["O", 0.0492, 0.6402, 0.099], ["O", 0.9223, 0.5035, 0.3488], ["La", 0.03, 0.8225, 0.0279], ["O", 0.5929, 0.7836, 0.3156], ["O", 0.4774, 0.8475, 0.0699], ["Lu", 0.8438, 0.474, 0.5294], ["O", 0.3995, 0.2903, 0.2767], ["O", 0.6402, 0.915, 0.8761], ["Lu", 0.3741, 0.6377, 0.4026], ["O", 0.6296, 0.2844, 0.9031]]}, "structure_after_r2scan": {"lattice_angstrom": [[12.172, 0.02, -0.752], [0.02, 11.407, 0.095], [-0.752, 0.095, 11.952]], "sites_fractional": [["O", 0.3621, 0.9038, 0.7571], ["La", 0.7667, 0.6242, 0.0023], ["Lu", 0.4891, 0.9253, 0.3882], ["Lu", 0.7283, 0.9084, 0.2538], ["La", 0.5194, 0.383, 0.4285], ["Lu", 0.3972, 0.8162, 0.6045], ["N", 0.0678, 0.8209, 0.6942], ["O", 0.3332, 0.8117, 0.2945], ["La", 0.3089, 0.9306, 0.1186], ["O", 0.3249, 0.3916, 0.0208], ["La", 0.9804, 0.38, 0.7489], ["La", 0.7361, 0.4455, 0.2595], ["La", 0.7836, 0.2244, 0.0534], ["O", 0.9085, 0.243, 0.2691], ["O", 0.9556, 0.6086, 0.9442], ["La", 0.9064, 0.6933, 0.7533], ["O", 0.6443, 0.0206, 0.3595], ["La", 0.6056, 0.576, 0.6709], ["Lu", 0.6682, 0.7056, 0.4455], ["O", 0.8634, 0.2539, 0.8343], ["O", 0.9801, 0.5808, 0.6127], ["O", 0.632, 0.5824, 0.1238], ["N", 0.9543, 0.2994, 0.5478], ["Lu", 0.2985, 0.4418, 0.1938], ["La", 0.9109, 0.8717, 0.5227], ["N", 0.1311, 0.0968, 0.8042], ["Lu", 0.5019, 0.693, 0.1596], ["La", 0.481, 0.7529, 0.8813], ["La", 0.6765, 0.2886, 0.7498], ["N", 0.5154, 0.3908, 0.6334], ["O", 0.2623, 0.7277, 0.5084], ["Lu", 0.1965, 0.9152, 0.8007], ["O", 0.6183, 0.5705, 0.8725], ["La", 0.4284, 0.1144, 0.6107], ["La", 0.2178, 0.2053, 0.985], ["O", 0.6746, 0.2814, 0.3657], ["La", 0.0429, 0.3493, 0.3781], ["O", 0.3758, 0.0972, 0.0042], ["N", 0.681, 0.0464, 0.0985], ["La", 0.3171, 0.4314, 0.613], ["O", 0.1198, 0.0567, 0.3977], ["O", 0.8109, 0.7653, 0.3721], ["O", 0.4073, 0.0385, 0.262], ["O", 0.3303, 0.9673, 0.4824], ["Lu", 0.7886, 0.9268, 0.0025], ["La", 0.8085, 0.1538, 0.4348], ["O", 0.8405, 0.0334, 0.6196], ["O", 0.1007, 0.3829, 0.9176], ["N", 0.8404, 0.791, 0.123], ["O", 0.3098, 0.4746, 0.4241], ["O", 0.6287, 0.3257, 0.1373], ["La", 0.5241, 0.4313, 0.9994], ["O", 0.5923, 0.1062, 0.7444], ["La", 0.1091, 0.1356, 0.5885], ["La", 0.9525, 0.7023, 0.286], ["O", 0.5339, 0.9325, 0.5748], ["O", 0.8837, 0.8598, 0.869], ["O", 0.4263, 0.564, 0.2522], ["O", 0.0528, 0.7742, 0.4434], ["N", 0.7575, 0.7543, 0.6159], ["O", 0.0911, 0.8507, 0.217], ["O", 0.2036, 0.5432, 0.7272], ["O", 0.1863, 0.0936, 0.146], ["La", 0.2312, 0.5589, 0.9248], ["La", 0.0063, 0.0537, 0.2128], ["O", 0.1511, 0.3433, 0.2231], ["La", 0.0211, 0.4366, 0.0728], ["La", 0.5531, 0.1648, 0.2323], ["La", 0.6903, 0.9317, 0.696], ["N", 0.2507, 0.2415, 0.5571], ["La", 0.2873, 0.1684, 0.3411], ["O", 0.412, 0.6128, 0.9958], ["O", 0.4734, 0.1792, 0.4503], ["O", 0.4448, 0.667, 0.7086], ["La", 0.5377, 0.0544, 0.9383], ["O", 0.8754, 0.991, 0.3476], ["O", 0.8358, 0.4536, 0.0912], ["Lu", 0.1924, 0.8743, 0.3877], ["O", 0.1973, 0.8225, 0.9546], ["O", 0.8017, 0.4691, 0.7], ["N", 0.9138, 0.0674, 0.0217], ["Lu", 0.1273, 0.6782, 0.605], ["O", 0.4983, 0.712, 0.49], ["N", 0.6825, 0.5211, 0.4439], ["La", 0.9437, 0.0626, 0.8258], ["O", 0.1566, 0.5768, 0.1029], ["O", 0.9236, 0.5037, 0.3583], ["La", 0.0388, 0.7802, 0.0313], ["O", 0.5859, 0.7984, 0.2923], ["O", 0.4666, 0.8503, 0.0528], ["Lu", 0.8499, 0.4812, 0.5269], ["O", 0.4023, 0.3029, 0.2559], ["O", 0.6408, 0.8784, 0.8829], ["Lu", 0.3618, 0.6499, 0.3874], ["O", 0.6189, 0.2662, 0.9201]]}, "run_times": ["r²SCAN and HSE06 on the channel's crystal in our DFT code (4 atoms): 11 s on 16 vCPUs (Intel Xeon).", "melt, quench and vibrations of the glass with PET-MAD, 6 runs (95 atoms): 1,279 to 1,989 s each on 4 vCPUs (AMD EPYC).", "r²SCAN relaxation of the glass in our DFT code, 6 runs (95 atoms): 435 to 1,860 s each on 16 vCPUs (Intel Xeon).", "levels of the glass in our DFT code, once with HSE06 and twice with dielectric-dependent PBE0, 6 runs (95 atoms): 845 to 1,136 s each on 16 vCPUs (Intel Xeon).", "melt and quench of the insulator on the channel with PET-MAD, 10 runs (278 atoms): 510 to 1,710 s each on 16 vCPUs (AMD EPYC, Intel Xeon).", "r²SCAN relaxation of the stack in our DFT code, 10 runs (368 atoms): 792 to 2,317 s each on 16 vCPUs (Intel Xeon)."]}